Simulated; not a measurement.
{"formula": "EuSeO3", "space_group": "Pnma", "property": "band gap", "method": {"name": "HSE06, without phonons or spin–orbit coupling", "program": "our DFT code", "known_error": "In our tests on three rock-salt chalcogenides of divalent europium, HSE06's gap was 1 to 1.5 eV narrower than the measured one, and we have no test on its other compounds."}, "notes": ["The least direct gap is taken within one spin.", "With divalent europium this gap depends on the code: VASP's is usually about 0.3 eV narrower than our DFT code's.", "HSE06's band edges were sought on its k-mesh, at points where the ground state's bands lie at or near their edges, and where its own levels pointed to a narrower gap. So a place that symmetry doesn't fix is usually taken from those bands, and is only rough.", "HSE06 with spin–orbit coupling isn't set up here for magnets.", "Coordinates of k are in the reciprocal axes of the conventional cell.", "The remaining notes are on the crystal's structure and ground state.", "r²SCAN can make the volume of a compound of divalent Eu 5% too small.", "r²SCAN puts europium's filled 4f states too high, so the real gap may be much wider than r²SCAN's.", "r²SCAN can choose the wrong magnetic order, or give one to a crystal that really has none."], "structure": {"cell": {"a": 12.367, "b": 5.418, "c": 4.441}, "sites": [["Eu", "4c", 0.1492, 0.25, 0.0367], ["Se", "4c", 0.4226, 0.25, 0.0035], ["O", "4c", 0.4438, 0.25, 0.624], ["O", "8d", 0.1665, 0.5097, 0.5404]], "relaxed_in": "r²SCAN", "starting_structure": "a calculated one from the Open Quantum Materials Database"}, "values": {"band_gap_eV": 1.78, "gap_type": "indirect, but nearly direct", "valence_top_at": "near k = (0.32, 0, 0.31)", "conduction_bottom_at": "near k = (0, 0.19, 0.42)", "least_direct_gap_eV": 1.79, "least_direct_gap_at": "near k = (0, 0, 0.4)", "band_gap_with_spin_orbit_eV": null}, "ground_state": {"method": "r²SCAN", "program": "our DFT code", "energy_above_hull_meV_per_atom": 39, "band_gap_eV": 0.19, "magnetic_order": "ferromagnetic"}, "notes_on_the_results": {"notes": ["Both edges belong to the majority spin."]}, "run_times": {"this_property": ["Our DFT code, HSE06 single point with band energies (20 atoms, 30 k-points, bands at 9 k-points, spin-polarised): 86 s on 16 vCPUs (Intel Xeon)."]}}